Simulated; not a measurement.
{"formula": "Mn4Te3Se", "space_group": "P-6m2", "property": "band gap and magnetic moments under pressure", "method": {"name": "r²SCAN, from cells of slightly less and more volume with the shape and atoms relaxed, at 0 K", "program": "dft", "known_error": "In our tests of r²SCAN on nine mostly stiff crystals without moments, the gap's dE/d ln V was on average 1.0 eV from the measured one and its dE/dP 7 meV per GPa, though a soft crystal's error per GPa can be many times that, and those tests say nothing of a magnet's slopes."}, "notes": ["The slopes leave out spin–orbit coupling, which can change them.", "The remaining notes are on the crystal's structure and ground state.", "With spin–orbit coupling a gap in r²SCAN is usually too narrow, so it needn't be nearer the real one than the gap without.", "r²SCAN can choose the wrong magnetic order, or give one to a crystal that really has none."], "caution": "The crystal's structure or ground state is in some doubt; see the notes after the results.", "structure": {"cell": {"a": 4.05, "c": 13.105}, "sites": [["Mn", "2g", 0, 0, 0.1281], ["Mn", "2g", 0, 0, 0.3849], ["Te", "1c", "1/3", "2/3", 0], ["Te", "2i", "2/3", "1/3", 0.2563], ["Se", "1d", "1/3", "2/3", 0.5]], "relaxed_in": "r²SCAN", "starting_structure": "a calculated one from the Materials Project"}, "values": {"gap_slope_with_pressure_meV_per_GPa": -64.0, "gap_slope_with_log_volume_eV": 3.67, "least_direct_gap_slope_with_log_volume_eV": 2.06, "log_moment_slope_with_log_volume": 0.25, "hydrostatic_bulk_modulus_GPa": 57.3}, "ground_state": {"method": "r²SCAN", "program": "dft", "energy_above_hull_meV_per_atom": 62, "band_gap_eV": 0.77, "band_gap_with_spin_orbit_eV": 0.52, "magnetic_order": "antiferromagnetic"}, "notes_on_the_results": {"notes": ["With 2% less and more volume (steps of 0.02 in ln V), and the shape and atoms relaxed, in the same magnetic order, the pressure changes by +1.19 and −1.10 GPa, which is a bulk modulus of 57.3 GPa. Each 1% of volume changes a by 0.35% and c by 0.31%.", "The r²SCAN gap changes by −77 meV when squeezed and by +70 meV when stretched, so dE/d ln V is 3.67 eV and dE/dP is −64.0 meV per GPa.", "The least direct gap changes by −43 meV when squeezed and by +39 meV when stretched, so its dE/d ln V is 2.06 eV and its dE/dP is −36.0 meV per GPa.", "The integral of the spin density's size, which is 2.30 μB per atom, changes by −0.51% when squeezed and by +0.48% when stretched, so d ln m/d ln V is 0.25.", "The remaining notes are on the crystal's structure and ground state.", "Without a U, the gap in r²SCAN of a compound with moments on an open d shell can be several times too narrow."]}, "run_times": {"this_property": ["r²SCAN relaxation in a fixed cell, 5 runs (8 atoms, 243 k-points, spin-polarised): from 7 s (2 steps) to 15 s (3 steps) on 16 vCPUs, summing to 54 s.", "r²SCAN single point with band energies, 3 runs (8 atoms, 243 k-points, bands at 54 k-points, spin-polarised): 8 to 20 s each on 16 vCPUs, summing to 44 s.", "Together these used 26 vCPU-minutes."]}}